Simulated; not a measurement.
{"formula": "Li2PuF6", "space_group": "P-31m", "property": "magnetic ground state among collinear orders", "method": {"name": "r²SCAN+U (U = 1 eV on Pu)", "program": "dft", "known_error": "Our tests don't give its error for the magnetic order of a compound of Np or Pu, and it can choose the wrong order, or give one to a crystal that really has none."}, "notes": ["The moments are spins alone, and a site's is that within a sphere whose radius is about 0.4 of its atom's shortest bond.", "The values with spin–orbit coupling rest on a further run, with no atom moved and the spins started along c. All the others leave it out. A small change in an actinide's spin doesn't show that the coupling matters little.", "The moments on plutonium are the spins alone, without the orbital moment, which opposes the spin and is usually as large or larger. The real moments on plutonium, and their order, may be quite different, or they may vanish."], "caution": "Some of these results are doubtful; see the notes after them.", "structure": {"cell": {"a": 4.993, "c": 4.952}, "sites": [["Li", "2c", "1/3", "2/3", 0], ["Pu", "1b", 0, 0, 0.5], ["F", "6k", 0.3437, 0, 0.23]], "relaxed_in": "r²SCAN+U (U = 1 eV on Pu)", "starting_structure": "a calculated one from the Open Quantum Materials Database"}, "values": {"magnetic_order": "ferromagnetic", "kind_of_order_is_decided_in_this_method": false, "net_moment_μB_per_formula_unit": 4.0, "magnetisation_T": 0.44, "site_moments_μB": {"Pu": 3.52}, "with_spin_orbit": {"sizes_of_spin_moments_μB": {"Pu": 3.36}, "net_spin_moment_μB_per_formula_unit": 3.84}, "without_it_on_the_same_k_points": {"sizes_of_spin_moments_μB": {"Pu": 3.52}, "net_spin_moment_μB_per_formula_unit": 4.0}, "list_of_orders": [{"order": "parallel spins", "energy_meV_per_magnetic_atom": 0}, {"order": "spins opposed in half of the Pu–Pu pairs at 4.95 Å and 2/3 at 4.99 Å", "energy_meV_per_magnetic_atom": 0.0}, {"order": "spins opposed in all of the Pu–Pu pairs at 4.95 Å and 2/3 at 4.99 Å", "energy_meV_per_magnetic_atom": 0.1}, {"order": "spins opposed in none of the Pu–Pu pairs at 4.95 Å and 2/3 at 4.99 Å", "energy_meV_per_magnetic_atom": 0.1}]}, "ground_state": {"method": "r²SCAN+U", "program": "dft", "energy_above_hull_meV_per_atom": 0}, "notes_on_the_results": {"notes": ["By their coarse meshes of k-points, the list's energies can be several meV off.", "The lowest orders that were compared lie within 1 meV per magnetic atom of each other, so in this method the crystal would order only below about 10 K, if at all, unless other pairs of spins couple more strongly.", "The magnetic order is undecided, since the lowest states are too close to rank with confidence. One of them has opposed spins and no net moment, and the values are for another.", "This is the lowest state found from six collinear starts. The list's distances and energies, per Pu, are from rougher runs with fewer k-points, on the structure relaxed from parallel spins. With the full k-points, and relaxed only where that promised a gain, the best other state of short period (spins opposed in all of the pairs at 4.95 Å and 2/3 at 4.99 Å) lies 0.1 meV per Pu higher. An order that turns over less often, as with two layers up and two down, or unevenly, as with one spin in four, lies closer to parallel spins, at 0.0 meV per Pu with the full k-points, but isn't counted as the best other state. In the rougher runs, an opposed order at +0.2 meV per Pu has a gap in r²SCAN+U that is 0.14 eV wider than parallel spins'. The list leaves out further states, from +0.2 up.", "The electrons with a U may settle in several states, and this is the lowest that a search found in this cell."]}}